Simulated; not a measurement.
{"material": "amorphous SiO₂/largely crystalline HfO₂ with an oxide layer of 75% Y and 25% Nb", "family": "dipole layers between amorphous silica and largely crystalline hafnia", "design": {"dopant": "Nb", "codopant": "Y", "share": 75}, "added_cations_1e14_per_cm2": {"Nb": 1.81, "Y": 5.44}, "method": "Learned potentials made this structure. NEP89 quenched the two films, and PET-MAD relaxed them, and then, with every mass set to 25 u, melted the middle of the stack at 5000 K, held it at 3200 K for 4.5 ps, cooled it to 1400 K in 9 ps and then to 100 K, and relaxed it. r²SCAN at 500 eV (PAW, Γ point, dipole correction) then relaxed it for up to 12 steps, towards 0.12 eV/Å. Atoms tagged 0 stayed where the potentials put them, and those tagged 2 moved as one body. The undoped stacks' and crystalline oxides' values were calculated beforehand in the DFT code, with the same PAW files. A threshold shift is the vacuum step of a blank, which is the same stack with a layer of HfO₂, less this stack's.", "check_against_measurements": "This method missed its check: for six elements, differences between mean shifts were 0.32 V off, where 0.25 was allowed and predicting no change gives 0.44. That supports a large change's direction, and not its size. The other quantities are unchecked. No measured shift was compared for Nb. Measured with Y alone, in other stacks: −0.14 V for 0.1 nm of its oxide, and −0.22 V for 0.7 nm (Zheng et al., IEEE Transactions on Electron Devices, 2022).", "limits": "There is no silicon channel, gate metal or fixed charge, and the layer was put at the interface by hand. The potentials have no explicit long-range electrostatics. PET-MAD's energies favour large dipoles more than r²SCAN's do, so it probably exaggerates differences between layers. The slab's free faces can set its gap. The melt's height is fixed by an assumed volume for each oxide, which the added thickness mostly repeats.", "note": "This is one small glass. Its step scatters from glass to glass by 0.6 to 1.2 V, depending on the layer, so only the mean of many is a prediction. A state's shares are as the DFT code divides it among the atoms, and another division would give other shares.", "zero_of_the_shifts": "The blank only adds HfO₂ to HfO₂, which should shift nothing, yet its vacuum step lies 0.26 ± 0.05 V from that of the stack with no layer, for an unknown cause. So the zero of these shifts is unsure by about that much, and those from the blank were mostly more negative than the measured ones.", "threshold_shift_of_all_cells_V": {"mean": -0.374, "standard_error": 0.071, "cells": 128, "mean_from_the_stack_with_no_layer": -0.109}, "r2SCAN": {"vacuum_step_hafnia_less_silica_eV": -0.307, "slab_gap_eV": 3.49, "highest_filled_state_shares": {"O": 0.95, "Si": 0.0, "Hf": 0.04, "Y": 0.01, "Nb": 0.0}, "lowest_empty_state_shares": {"O": 0.37, "Si": 0.01, "Hf": 0.03, "Y": 0.04, "Nb": 0.55}, "threshold_shift_V": -1.277, "largest_force_left_eV_per_angstrom": 1.182, "dopants": {"Nb": {"effective_coordination_number": 4.56, "oxygen_bond_angstrom": 1.913, "share_of_its_oxygens_on_Si": 0.11, "share_of_its_oxygens_on_Hf": 0.56}, "Y": {"effective_coordination_number": 5.45, "oxygen_bond_angstrom": 2.256, "share_of_its_oxygens_on_Si": 0.22, "share_of_its_oxygens_on_Hf": 0.7}}, "Si_O_Si_bridges": 47, "oxygens_on_one_Si": 3, "O_O_bonds": 0}, "structure_from_the_learned_potentials": {"cell_angstrom": [10.5, 10.5, 30.0], "elements": "O O Si O O O O Si O O O Si O O O Si O Si Si O O O O O O O Si O Si Si O O O Si O O Si O Si O Si O O O O Si O O Si O Si O O O O Si O O Si O O Si Si O O Si Si O Si Si O O O Hf O Hf O Hf Hf Hf Hf Hf O O O O O Hf O O O O O O O Hf O Hf O Hf O Hf O O Hf O Hf O Hf O O O Hf O O O O Hf O O O O O Hf O Hf Hf O O O Hf O Hf O O O O Hf O Hf O O O O O Y O O O O O O O Y O O O Y Y Y Nb O Y O O Nb", "tags": "0111011001111001111101001101100101010000011001100000110001111011000011011112221212222212111212112221222111221211112221221212112112111111222221211111111111111111111111", "positions_angstrom": [[8.967, 6.445, 8.539], [9.372, 0.376, 12.712], [1.468, 3.373, 12.226], [4.983, 6.831, 10.085], [9.405, 0.626, 8.426], [8.775, 6.428, 12.796], [9.238, 4.874, 10.682], [9.169, 3.607, 6.67], [5.308, 5.463, 5.712], [5.608, 3.575, 13.603], [7.701, 8.987, 12.786], [7.62, 7.46, 12.232], [3.63, 7.99, 12.083], [7.286, 8.563, 8.303], [1.901, 3.538, 7.952], [0.428, 0.428, 12.126], [8.299, 10.209, 10.481], [2.034, 4.346, 9.324], [9.678, 10.209, 9.662], [2.762, 9.457, 10.026], [4.008, 9.13, 7.792], [3.613, 4.717, 9.494], [6.119, 5.39, 8.144], [0.86, 5.498, 9.213], [4.019, 0.179, 11.876], [7.685, 2.003, 14.594], [3.455, 10.267, 8.788], [7.297, 4.501, 15.42], [2.989, 9.442, 11.627], [6.698, 5.622, 6.592], [3.082, 10.198, 5.63], [0.348, 0.391, 10.522], [2.336, 0.606, 7.964], [7.9, 10.404, 12.012], [7.866, 4.524, 6.245], [0.862, 1.901, 12.677], [9.377, 0.523, 6.799], [7.292, 7.122, 6.237], [1.704, 3.716, 6.35], [3.676, 7.601, 5.497], [1.979, 0.696, 6.369], [1.581, 9.787, 12.453], [6.102, 7.007, 12.546], [3.804, 6.419, 7.676], [4.608, 0.813, 9.31], [4.465, 3.74, 12.457], [6.506, 0.742, 11.737], [8.884, 2.026, 6.346], [8.414, 7.812, 9.214], [9.402, 3.874, 8.256], [4.685, 5.792, 8.868], [0.396, 0.261, 6.221], [1.61, 3.449, 10.62], [2.929, 3.441, 12.882], [2.661, 4.949, 5.787], [9.754, 5.168, 9.16], [0.123, 4.007, 5.988], [0.297, 4.428, 12.755], [7.161, 3.488, 14.175], [4.309, 5.308, 12.069], [7.788, 7.473, 10.639], [7.172, 8.71, 6.669], [9.271, 4.928, 12.292], [4.833, 2.679, 11.254], [8.358, 9.813, 6.3], [4.127, 9.036, 6.176], [3.829, 6.07, 6.094], [2.122, 2.226, 5.793], [4.732, 6.813, 11.691], [5.045, 1.088, 10.979], [5.762, 9.239, 6.003], [9.832, 8.649, 9.298], [2.051, 4.238, 18.736], [7.218, 3.247, 19.179], [3.028, 2.033, 20.562], [3.748, 9.447, 22.969], [0.246, 5.566, 24.449], [1.995, 1.61, 24.072], [3.738, 8.49, 18.877], [7.243, 4.203, 22.979], [5.399, 5.916, 20.291], [1.996, 6.863, 24.077], [8.986, 5.613, 22.497], [7.248, 8.011, 24.503], [8.984, 0.362, 22.486], [0.246, 8.009, 24.499], [5.623, 9.237, 19.06], [0.245, 4.2, 22.974], [0.297, 6.858, 20.551], [0.35, 8.598, 16.915], [8.624, 1.904, 19.34], [5.498, 8.333, 22.688], [9.123, 7.141, 18.559], [1.994, 5.612, 22.493], [0.707, 5.876, 16.018], [0.329, 8.229, 19.107], [7.243, 2.758, 24.501], [7.245, 9.449, 22.969], [8.992, 3.087, 22.685], [8.947, 5.871, 20.346], [8.995, 8.333, 22.685], [0.244, 9.448, 22.97], [7.24, 0.316, 24.443], [0.21, 4.449, 20.793], [7.099, 8.01, 18.228], [0.223, 9.495, 20.871], [8.991, 1.612, 24.071], [5.494, 3.086, 22.687], [1.908, 0.485, 20.362], [5.497, 5.615, 22.495], [3.697, 9.735, 20.809], [3.529, 9.009, 16.913], [2.004, 4.285, 16.536], [5.782, 2.24, 20.104], [3.747, 0.313, 24.442], [1.997, 3.083, 22.682], [0.246, 2.756, 24.494], [9.132, 0.324, 20.423], [5.493, 0.363, 22.483], [3.746, 8.008, 24.499], [7.285, 4.489, 20.855], [1.996, 8.333, 22.685], [7.213, 6.722, 16.738], [5.497, 6.862, 24.082], [8.795, 4.581, 18.735], [3.981, 2.976, 19.142], [5.493, 1.609, 24.072], [7.275, 10.048, 20.832], [3.814, 4.505, 20.754], [0.237, 0.315, 24.442], [5.394, 0.281, 20.31], [4.177, 0.915, 18.589], [2.032, 5.684, 20.269], [6.791, 2.305, 17.382], [1.998, 7.003, 18.499], [0.249, 1.56, 20.672], [7.242, 5.566, 24.459], [8.994, 6.863, 24.081], [3.742, 2.755, 24.501], [3.746, 4.2, 22.976], [1.992, 0.36, 22.489], [5.558, 4.478, 18.741], [3.745, 5.565, 24.451], [3.691, 7.011, 20.444], [1.27, 0.358, 15.601], [0.081, 3.06, 19.07], [7.222, 9.712, 17.016], [9.251, 0.834, 16.309], [3.75, 3.14, 17.112], [1.203, 1.291, 18.154], [1.902, 2.891, 15.208], [3.428, 5.717, 16.01], [8.236, 3.887, 12.97], [10.412, 2.222, 15.009], [7.174, 6.986, 20.16], [9.524, 9.848, 18.688], [10.362, 3.557, 16.761], [5.456, 5.345, 16.68], [9.154, 5.552, 16.714], [2.139, 7.509, 16.2], [7.017, 0.89, 16.23], [5.343, 0.746, 15.532], [3.4, 0.927, 16.542], [1.91, 9.521, 18.932], [5.196, 6.936, 18.337], [0.207, 10.486, 17.12]]}, "structure_after_r2SCAN": {"cell_angstrom": [10.5, 10.5, 30.0], "elements": "O O Si O O O O Si O O O Si O O O Si O Si Si O O O O O O O Si O Si Si O O O Si O O Si O Si O Si O O O O Si O O Si O Si O O O O Si O O Si O O Si Si O O Si Si O Si Si O O O Hf O Hf O Hf Hf Hf Hf Hf O O O O O Hf O O O O O O O Hf O Hf O Hf O Hf O O Hf O Hf O Hf O O O Hf O O O O Hf O O O O O Hf O Hf Hf O O O Hf O Hf O O O O Hf O Hf O O O O O Y O O O O O O O Y O O O Y Y Y Nb O Y O O Nb", "tags": "0111011001111001111101001101100101010000011001100000110001111011000011011112221212222212111212112221222111221211112221221212112112111111222221211111111111111111111111", "positions_angstrom": [[8.967, 6.445, 8.539], [9.305, 0.434, 12.708], [1.446, 3.563, 12.501], [4.935, 6.878, 10.053], [9.405, 0.626, 8.426], [8.664, 6.536, 12.759], [9.076, 4.916, 10.631], [9.169, 3.607, 6.67], [5.308, 5.463, 5.712], [5.724, 3.821, 13.168], [7.56, 9.064, 12.752], [7.5, 7.534, 12.194], [3.567, 8.084, 12.062], [7.286, 8.563, 8.303], [1.901, 3.538, 7.952], [0.383, 0.551, 12.108], [8.272, 10.224, 10.477], [2.033, 4.315, 9.392], [9.65, 10.21, 9.668], [2.732, 9.51, 10.03], [4.008, 9.13, 7.792], [3.634, 4.696, 9.446], [6.119, 5.39, 8.144], [0.86, 5.498, 9.213], [4.014, 0.257, 11.859], [7.446, 2.138, 14.413], [3.455, 10.267, 8.788], [7.004, 4.671, 15.234], [2.954, 9.549, 11.631], [6.698, 5.622, 6.592], [3.082, 10.198, 5.63], [0.315, 0.387, 10.516], [2.336, 0.606, 7.964], [7.834, 10.473, 11.987], [7.866, 4.524, 6.245], [0.659, 2.066, 12.547], [9.377, 0.523, 6.799], [7.292, 7.122, 6.237], [1.704, 3.716, 6.35], [3.676, 7.601, 5.497], [1.979, 0.696, 6.369], [1.575, 9.949, 12.479], [5.995, 7.029, 12.492], [3.804, 6.419, 7.676], [4.608, 0.813, 9.31], [4.398, 3.82, 12.249], [6.485, 0.856, 11.682], [8.884, 2.026, 6.346], [8.414, 7.812, 9.214], [9.402, 3.874, 8.256], [4.685, 5.792, 8.868], [0.396, 0.261, 6.221], [1.728, 3.541, 10.775], [3.032, 3.338, 12.929], [2.661, 4.949, 5.787], [9.754, 5.168, 9.16], [0.123, 4.007, 5.988], [0.428, 4.939, 12.424], [7.095, 3.658, 14.007], [4.067, 5.401, 11.984], [7.712, 7.529, 10.61], [7.172, 8.71, 6.669], [9.322, 5.107, 12.226], [4.778, 2.754, 11.064], [8.358, 9.813, 6.3], [4.127, 9.036, 6.176], [3.829, 6.07, 6.094], [2.122, 2.226, 5.793], [4.613, 6.876, 11.647], [5.02, 1.16, 10.934], [5.762, 9.239, 6.003], [9.819, 8.652, 9.315], [1.435, 4.3, 18.478], [6.552, 3.359, 18.838], [2.72, 1.863, 20.332], [3.032, 9.521, 22.655], [-0.469, 5.64, 24.135], [1.28, 1.685, 23.758], [3.039, 8.522, 18.664], [6.528, 4.277, 22.665], [4.712, 5.93, 20.008], [1.281, 6.937, 23.763], [8.271, 5.687, 22.184], [6.533, 8.085, 24.19], [8.268, 0.437, 22.172], [-0.47, 8.083, 24.186], [4.882, 9.317, 18.809], [-0.47, 4.274, 22.66], [-0.389, 6.956, 20.263], [-0.196, 8.768, 16.592], [7.963, 2.033, 19.016], [4.783, 8.407, 22.374], [8.429, 7.338, 18.316], [1.279, 5.686, 22.18], [0.096, 5.999, 15.795], [-0.337, 8.338, 18.828], [6.528, 2.832, 24.188], [6.53, 9.523, 22.655], [8.277, 3.161, 22.372], [8.269, 5.981, 20.071], [8.279, 8.407, 22.371], [-0.471, 9.522, 22.657], [6.525, 0.39, 24.13], [-0.491, 4.55, 20.48], [6.393, 8.136, 18.04], [-0.466, 9.592, 20.562], [8.276, 1.686, 23.758], [4.778, 3.16, 22.374], [1.207, 0.616, 20.049], [4.782, 5.689, 22.182], [2.955, 9.761, 20.475], [2.933, 9.07, 16.63], [1.357, 4.364, 16.144], [5.172, 2.332, 19.739], [3.032, 0.387, 24.128], [1.282, 3.158, 22.369], [-0.47, 2.83, 24.181], [8.444, 0.458, 20.115], [4.777, 0.438, 22.17], [3.031, 8.082, 24.186], [6.574, 4.589, 20.516], [1.28, 8.407, 22.371], [6.558, 6.91, 16.485], [4.782, 6.936, 23.768], [8.152, 4.724, 18.415], [3.257, 3.041, 18.77], [4.778, 1.683, 23.758], [6.581, 10.175, 20.477], [3.117, 4.528, 20.442], [-0.478, 0.39, 24.128], [4.645, 0.424, 20.019], [3.674, 1.031, 18.181], [1.346, 5.751, 19.991], [6.208, 2.484, 16.988], [1.322, 7.1, 18.256], [-0.424, 1.701, 20.424], [6.527, 5.64, 24.146], [8.279, 6.938, 23.767], [3.027, 2.83, 24.188], [3.03, 4.274, 22.662], [1.277, 0.435, 22.175], [4.816, 4.516, 18.37], [3.03, 5.64, 24.137], [3.018, 7.047, 20.188], [0.862, 0.737, 15.422], [-0.59, 3.179, 18.762], [6.667, 9.898, 16.96], [8.79, 0.854, 16.093], [2.931, 3.089, 16.678], [0.689, 1.451, 18.098], [1.077, 3.563, 14.338], [2.819, 5.817, 15.765], [8.527, 3.959, 13.129], [9.78, 2.26, 14.669], [6.468, 7.066, 19.9], [9.003, 10.053, 18.383], [9.912, 3.582, 16.462], [4.862, 5.526, 16.396], [8.554, 5.75, 16.464], [1.533, 7.593, 15.899], [6.626, 0.987, 16.01], [5.05, 0.75, 15.131], [3.101, 0.826, 16.176], [1.245, 9.645, 18.581], [4.522, 6.999, 18.086], [-0.179, 10.634, 16.945]]}, "run_times": ["melt and quench of 2 cells with the learned potential PET-MAD, 64 runs (166 atoms): 2,129 to 5,341 s each on 4 vCPUs (AMD EPYC, Intel Xeon).", "r²SCAN relaxation, 128 runs (166 atoms): 112 to 781 s each on 16 vCPUs (AMD EPYC, Intel Xeon).", "HSE06 single point, 4 runs (166 atoms): 390 to 720 s each on 16 vCPUs (AMD EPYC, Intel Xeon)."]}